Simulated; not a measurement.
{"formula": "Au12Zn6Ge", "space_group": "R-3", "property": "Bader charges", "method": {"name": "r²SCAN, with Bader's analysis of the density", "program": "our DFT code", "known_error": "In our tests on over 100 crystals, our DFT code's and VASP's mean charges of an element differed by 0.01 e in the median, and by about 0.3 e at most, in perchlorates, where our DFT code's match a calculation with all the electrons."}, "notes": ["Sites are numbered by element in the order of the structure's list, and are given only where an element's atoms differ by 0.05 e or more.", "A Bader charge is not an oxidation state: in a salt it's usually smaller, and in an alloy it also counts how the atoms share the space.", "Our own script averages the atoms' charges, and gives any maximum of the density on a bond between two like atoms of a non-metal or metalloid to those atoms.", "Electrons between the atoms, as in an electride, count as an atom's unless the density has a maximum there.", "The values leave out spin–orbit coupling."], "values": {"mean_charges_e": {"Au": -0.34, "Zn": 0.61, "Ge": 0.44}, "charges_of_unlike_sites_e": {"Au1": -0.31, "Au2": -0.38}, "mean_basin_volumes_Å3": {"Au": 19.0, "Zn": 11.7, "Ge": 15.6}}, "structure": {"cell": {"a": 12.422, "c": 7.049}, "sites": [["Au", "18f", 0.0049, 0.1401, 0.3399], ["Au", "18f", 0.0609, 0.506, 0.6737], ["Zn", "18f", 0.0267, 0.7486, 0.3272], ["Ge", "3a", 0, 0, 0]], "relaxed_in": "r²SCAN", "starting_structure": "a calculated one from the Alexandria database"}, "ground_state": {"method": "r²SCAN", "program": "our DFT code", "energy_above_hull_meV_per_atom": 61, "magnetic_order": "none"}, "run_times": {"this_property": ["Our DFT code, r²SCAN single point with Bader charges (19 atoms, 7×7×7 k-mesh): 62 s on 16 vCPUs (Intel Xeon)."]}}